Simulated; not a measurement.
{"material": "amorphous Zr₇₅Ti₁₈Si₇", "family": "amorphous metals", "design": {"base": "Zr", "second": "Ti", "second_percent": 18, "third": "Si", "third_percent": 7, "fourth": null, "fourth_percent": 0}, "nominal_atomic_percent": {"Si": 7.0, "Ti": 18.0, "Zr": 75.0}, "method": "The learned potential PET-MAD-S 1.6 cooled 6 melts of about 100 atoms (starting temperature 2200 to 2500 K) at 25 to 76 K/ps, with its pressure corrected to DFT's, to 45% of their starting temperature, and then to 300 K in a few ps. r²SCAN then relaxed each glass's atoms and volume at 0 K. So fast a quench leaves more disorder than a real glass has, and the composition may really crystallise or unmix. VASP then calculated the cells in r²SCAN at one k-point, without spin. A cell counts as relaxed if no force is over 0.15 eV/Å. For the moduli, our DFT code relaxed the atoms of each cell further, to a tolerance of 0.01 eV/Å, in r²SCAN at one k-point, at VASP's volume and with spin treated as in VASP. In the cells that gave moduli, atoms moved by up to 0.77 Å, so some of the moduli are of a slightly different structure from the other values'. Our DFT code then relaxed the atoms again under each of six strains, at ±1%. A cell gives no moduli if an atom then moves by over 0.15 Å. The cells that stay elastic may be stiffer than the others. A standard error from two or three cells can be far too small. One k-point is coarse for a metal, so a finer mesh could move the moduli either way. The moduli are Voigt's averages, an upper bound. Neighbours are counted within the mean of their solid-angle shells, and their means are over the atoms. The mean bond length averages each kind of bond's median. The formation energy is from the elements' crystals and molecules, whose runs had their own cutoff and k-meshes, with no correction.", "check_against_measurements": {"summary": "Against measurements on amorphous metals, this method's mean error, and its root-mean-square error in a change, were: density 3% high and 9% (31 cases); Young's modulus 9% low and 17% (58 cases, and 2 with no value). Over amorphous materials of all sorts, they were 1% high and 2% for 50 bond lengths, and 1% high and 13% for 53 coordination numbers. No formation energy or thermal conductivity was compared. Magnetisations were compared almost only for alloys rich in Fe, Co and Ni. The spins start parallel, so a dilute alloy can keep a moment here and really be no ferromagnet, as Co₄₅Y₅₅ did, with 0.12 T. Moduli for which DFT relaxed the atoms under strain, as here, weren't compared with measurements. In those that were, a learned potential proposed how the atoms shift, which relaxes them less fully, and so gives stiffer values. So this record's method is probably further below measured moduli, on average, than that comparison shows.", "properties": {"density": {"bar": "missed, with an error in a change of 9%, against a bar of 5.5% and 80% for predicting no change", "least_change_taken_as_resolved": "10%"}, "Young's modulus": {"bar": "unchecked", "least_change_taken_as_resolved": "22%"}}}, "density_g_per_cm3": {"mean": 6.098, "standard_error": 0.004, "cells": 6}, "youngs_modulus_gpa": {"mean": 63.328, "standard_error": 4.433, "cells": 3}, "mean_coordination": {"mean": 12.097, "standard_error": 0.023, "cells": 6}, "mean_bond_length_angstrom": {"mean": 3.12, "standard_error": 0.002, "cells": 6}, "formation_energy_ev_per_atom": {"mean": -0.014, "standard_error": 0.002, "cells": 6}, "reuss_lower_bound_on_youngs_modulus_gpa": 55.483, "neighbours": {"Si": {"Ti": {"number": 1.81, "median_distance_angstrom": 2.659}, "Zr": {"number": 7.667, "median_distance_angstrom": 2.821}}, "Ti": {"Si": {"number": 0.704, "median_distance_angstrom": 2.659}, "Ti": {"number": 1.963, "median_distance_angstrom": 2.942}, "Zr": {"number": 8.972, "median_distance_angstrom": 3.073}}, "Zr": {"Si": {"number": 0.716, "median_distance_angstrom": 2.821}, "Ti": {"number": 2.153, "median_distance_angstrom": 3.073}, "Zr": {"number": 9.582, "median_distance_angstrom": 3.211}}}, "notes_on_the_results": {"remarks": ["2 of the 6 melts showed Bragg peaks at first, and ended amorphous only when cooled again, faster.", "Cell 2 gave no elastic constants. An atom moved by over 0.15 Å under a strain of 1%, which doesn't count as elastic.", "Cell 3 gave no elastic constants. An atom moved by over 0.15 Å under a strain of 1%, which doesn't count as elastic.", "Cell 5 gave no elastic constants. An atom moved by over 0.15 Å under a strain of 1%, which doesn't count as elastic."]}, "run_times": ["tight r²SCAN relaxation in our DFT code, 6 runs (100 atoms): 36 to 184 s each on 16 vCPUs (AMD EPYC).", "r²SCAN relaxations in our DFT code at a strain of each sign, 22 runs (100 atoms): 70 to 232 s each on 16 vCPUs (AMD EPYC, Intel Xeon)."]}